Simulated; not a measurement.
{"material": "MoAl12", "space_group": "Im-3 (204)", "method": "Plane-wave PAW DFT in our DFT code, on a perfect, fully ordered crystal, which may really be disordered, or stable only at another pressure or temperature. The main method, r²SCAN, relaxed it at 0 K within its space group, and searched its primitive cell for a lower electronic or magnetic state. Its Fermi surface is in r²SCAN, PBEsol, LAK (the meta-GGA of Lebeda, Aschebrock and Kümmel), HSE06 and r²SCAN with spin–orbit coupling, all from that structure and any moments, with no further search. Spin–orbit coupling is left out unless it's named. The interpolated bands were cut into sheets at a row of energies, for a thermal mean at 295 K, and Chambers's formula was summed over the electrons' semiclassical orbits on them, without magnetic breakdown. Except in any section on phonons, the scattering isn't calculated. Every state is assumed to have either the same mean free path λ or the same relaxation time, whose size then cancels from the weak-field Hall coefficient. In r²SCAN, PBEsol, LAK, HSE06 and r²SCAN with spin–orbit coupling the sheets are the program's coarser ones, since the run with the usual ones failed. The Hall tensors for assumed scattering in r²SCAN, PBEsol, LAK, HSE06 and r²SCAN with spin–orbit coupling, at 295 K, and any bands' parts of them, come instead from further runs, in which our own code summed the weak-field limit of Chambers's formula over the sheets' triangles, with no orbits. Those sheets were cut at the usual accuracy, though in r²SCAN, PBEsol, LAK and HSE06 without the program's optional refinement.", "definitions": "The Hall tensor R is that of E = (R B) × J, and is negative for electrons. Its mean is a third of its trace. The Hall density is 1/|eR|, from that mean, and counts the carriers only for a single round pocket. ρλ is the resistivity times an equal path, and its mean is that of the mean conductivity. The Hall mobility is the size of the mean R over the mean resistivity, so in an anisotropic metal it mixes directions. It's left out where the anisotropy is extreme, or puts it above the mobility for every choice of axes. The ballistic conductance is per area of the named plane. x lies along a, y in the plane of a and b, and z at right angles to both.", "tests": "Our tests, as shares of a Hall tensor's largest component (or of 0.5e-10 m³/C, if that is more), for assumed scattering: in the main method, finer meshes and sheets moved about 4,000 metals' tensors at 0 K by a median 0.3%, about one in 100 by over 10%, and the worst by 56%. Our own sum over the triangles stands in for the orbits where the usual sheets failed, where ρλ differs over tenfold between directions, or where the tensors at 0 and 295 K lie very far apart. In PBEsol, VASP with BoltzTraP2 repeated 131 cells of up to 8 atoms within a median 2.5% for equal paths and 5% for equal times, though a tenth were over about 20% off, and the worst 73%. The finer settings moved the mean transverse magnetoresistance at 100 T nm by a median 0.3% of itself and up to 20%, where it's over 0.001%. HSE06's k-mesh is twice as coarse as the others', and neither it nor the phonons' meshes were tested.", "lab_check": "Our Hall coefficients missed their lab check, which was fixed beforehand for equal paths. In 15 nonmagnetic compounds at room temperature, two of them silicides and none an aluminide, the main method's differed from the measured ones by a median 59%, with one sign wrong, and 5 of 14 elements' signs were wrong too. For equal times the compounds' differed by 57%, with no sign wrong. With the phonons' own scattering they differed by 39%, with no sign wrong, in the 14 that gave a value. Most of the measurements are of films or were read off figures, and three doubtful ones were left out. Other studies of three of our worst misses, which we looked for only afterwards, differ from those used by up to tenfold and lie nearer to ours, so these figures may overstate our errors up to twofold.", "series": ["The Al–Mo system: Hall coefficients", "Crystals in Im-3 with 12 Al and 1 X in the primitive cell: Hall coefficients"], "doubts": ["Some of these results are doubtful; see the notes after them."], "with_the_phonons'_scattering": "Its phonons weren't calculated, so its stability is unchecked too.", "Hall_coefficient_at_295_K_for_assumed_scattering_1e-10_m3_C": {"r²SCAN": {"equal_mean_free_paths": -4.98, "equal_relaxation_times": -5.29}, "PBEsol": {"equal_mean_free_paths": -5.1, "equal_relaxation_times": -5.86}, "LAK": {"equal_mean_free_paths": -4.84, "equal_relaxation_times": -4.88}, "HSE06": {"equal_mean_free_paths": -5.97, "equal_relaxation_times": -5.25}, "r²SCAN with spin–orbit coupling": {"equal_mean_free_paths": -5.08, "equal_relaxation_times": -5.27}}, "its_mean_for_equal_paths": {"sign": "All 5 methods with a value have it negative, though they share that assumption.", "range_across_methods_1e-10_m3_C": 1.13, "as_percent_of_their_mean_size": 22.0}, "from_that_mean": {"r²SCAN": {"sign": "as of electrons", "Hall_density_1e22_per_cm3": 1.25, "Hall_density_per_atom": 0.207, "Hall_mobility_for_each_nm_of_path_cm2_V_s": 2.29}, "PBEsol": {"sign": "as of electrons", "Hall_density_1e22_per_cm3": 1.22, "Hall_density_per_atom": 0.201, "Hall_mobility_for_each_nm_of_path_cm2_V_s": 2.37}, "LAK": {"sign": "as of electrons", "Hall_density_1e22_per_cm3": 1.29, "Hall_density_per_atom": 0.212, "Hall_mobility_for_each_nm_of_path_cm2_V_s": 2.2}, "HSE06": {"sign": "as of electrons", "Hall_density_1e22_per_cm3": 1.05, "Hall_density_per_atom": 0.172, "Hall_mobility_for_each_nm_of_path_cm2_V_s": 2.59}, "r²SCAN with spin–orbit coupling": {"sign": "as of electrons", "Hall_density_1e22_per_cm3": 1.23, "Hall_density_per_atom": 0.202, "Hall_mobility_for_each_nm_of_path_cm2_V_s": 2.32}}, "by_band_in_r²SCAN_for_equal_paths": {"about": "The bands near the Fermi level, upwards in energy, but for those with next to no part. Two that a screw axis sticks together on a face of the zone count as one.", "bands": [{"percent_of_the_conductivity": 9.2, "part_of_the_mean_Hall_coefficient_1e-10_m3_C": 1.42}, {"percent_of_the_conductivity": 29.6, "part_of_the_mean_Hall_coefficient_1e-10_m3_C": 6.06}, {"percent_of_the_conductivity": 61.2, "part_of_the_mean_Hall_coefficient_1e-10_m3_C": -12.5}]}, "magnetoresistance": {"about": "The rise of the resistivity in a field, in % and to no finer than 0.001, for equal paths. It depends only on the field times the path. A mean is over fields and currents along x, y and z. These values have no lab check.", "transverse_mean": {"r²SCAN": {"100 T nm": 4.0, "1000 T nm": 100.0}, "PBEsol": {"100 T nm": 4.4, "1000 T nm": 110.0}, "LAK": {"100 T nm": 4.0, "1000 T nm": 100.0}, "HSE06": {"100 T nm": 4.3, "1000 T nm": 100.0}, "r²SCAN with spin–orbit coupling": {"100 T nm": 4.0, "1000 T nm": 100.0}}, "longitudinal_mean": {"r²SCAN": {"100 T nm": 2.3, "1000 T nm": 38.0}, "PBEsol": {"100 T nm": 2.5, "1000 T nm": 39.0}, "LAK": {"100 T nm": 2.3, "1000 T nm": 38.0}, "HSE06": {"100 T nm": 2.5, "1000 T nm": 40.0}, "r²SCAN with spin–orbit coupling": {"100 T nm": 2.2, "1000 T nm": 38.0}}}, "Fermi_surface": {"r²SCAN": {"rho_lambda_1e-16_ohm_m2": 21.8, "mean_speed_1e5_m_s": 6.25, "ballistic_conductance_1e15_S_m2": {"(001)": 0.334, "(110)": 0.349, "(111)": 0.345}}, "PBEsol": {"rho_lambda_1e-16_ohm_m2": 21.5, "mean_speed_1e5_m_s": 5.8, "ballistic_conductance_1e15_S_m2": {"(001)": 0.339, "(110)": 0.352, "(111)": 0.348}}, "LAK": {"rho_lambda_1e-16_ohm_m2": 22.0, "mean_speed_1e5_m_s": 6.42, "ballistic_conductance_1e15_S_m2": {"(001)": 0.33, "(110)": 0.345, "(111)": 0.341}}, "HSE06": {"rho_lambda_1e-16_ohm_m2": 23.0, "mean_speed_1e5_m_s": 7.01, "ballistic_conductance_1e15_S_m2": {"(001)": 0.315, "(110)": 0.33, "(111)": 0.325}}, "r²SCAN with spin–orbit coupling": {"rho_lambda_1e-16_ohm_m2": 21.9, "mean_speed_1e5_m_s": 6.23, "ballistic_conductance_1e15_S_m2": {"(001)": 0.333, "(110)": 0.347, "(111)": 0.343}}}, "at_0_K": {"Hall_coefficient_1e-10_m3_C": {"r²SCAN": {"equal_mean_free_paths": -5.86, "equal_relaxation_times": -5.59}}, "largest_change_of_a_component_with_finer_meshes_and_sheets_in_r²SCAN": {"equal_mean_free_paths": {"1e-10_m3_C": 0.008, "percent_of_the_largest_component": 0.1}, "equal_relaxation_times": {"1e-10_m3_C": 0.004, "percent_of_the_largest_component": 0.1}}}, "copper_calculated_likewise": {"Hall_coefficient_at_295_K_1e-10_m3_C": {"with_the_phonons'_scattering": {"r²SCAN": -0.399, "PBEsol": -0.389, "RPBE": -0.477}, "equal_mean_free_paths": {"r²SCAN": -0.357, "PBEsol": -0.358, "LAK": -0.35, "HSE06": -0.375}, "equal_relaxation_times": {"r²SCAN": -0.452, "PBEsol": -0.453, "LAK": -0.444, "HSE06": -0.472}}, "transverse_magnetoresistance_at_100_T_nm_percent": {"r²SCAN": 0.027, "PBEsol": 0.027, "LAK": 0.027, "HSE06": 0.028}}, "structure_in_r²SCAN": {"conventional_cell": {"lengths_A": [7.5376, 7.5376, 7.5376], "angles_deg": [90.0, 90.0, 90.0]}, "primitive_vectors_A": [[-3.7688, 3.7688, 3.7688], [3.7688, -3.7688, 3.7688], [3.7688, 3.7688, -3.7688]], "fractional_sites": [["Mo", 0.0, 0.0, 0.0], ["Al", 0.494, 0.3072, 0.1869], ["Al", 0.1203, 0.3072, 0.8131], ["Al", 0.8797, 0.6928, 0.1869], ["Al", 0.506, 0.6928, 0.8131], ["Al", 0.1869, 0.494, 0.3072], ["Al", 0.8131, 0.1203, 0.3072], ["Al", 0.1869, 0.8797, 0.6928], ["Al", 0.8131, 0.506, 0.6928], ["Al", 0.3072, 0.1869, 0.494], ["Al", 0.3072, 0.8131, 0.1203], ["Al", 0.6928, 0.1869, 0.8797], ["Al", 0.6928, 0.8131, 0.506]]}, "notes_on_the_results": {"doubts": ["In HSE06 the program warned of a possible lower state, with a gap or unpaired spins, though true metals can get that warning too. None was searched for.", "In r²SCAN its bands' parts of the mean Hall coefficient for equal paths nearly cancel, so unequal scattering could change even its sign."]}, "run_times": ["r²SCAN relaxation of the crystal, with a search for lower electronic states, in our DFT code (13 atoms): 84 s on 32 vCPUs (Intel Xeon).", "r²SCAN Fermi sheets at 295 K, with their orbits in a magnetic field, in our DFT code, in which at least one calculation stopped for want of memory: 127 s on 16 vCPUs (Intel Xeon).", "r²SCAN Fermi sheets at 295 K, with their orbits in a magnetic field, in our DFT code (13 atoms): 68 s on 16 vCPUs (Intel Xeon).", "r²SCAN Fermi sheets at 0 K, with their orbits in a magnetic field, in our DFT code, 2 runs (13 atoms): 45 to 75 s each on 16 vCPUs (Intel Xeon).", "PBEsol Fermi sheets at 295 K, with their orbits in a magnetic field, in our DFT code, in which at least one calculation stopped for want of memory: 46 s on 16 vCPUs (AMD EPYC).", "PBEsol Fermi sheets at 295 K, with their orbits in a magnetic field, in our DFT code (13 atoms): 60 s on 16 vCPUs (Intel Xeon).", "LAK Fermi sheets at 295 K, with their orbits in a magnetic field, in our DFT code, in which at least one calculation stopped for want of memory: 55 s on 16 vCPUs (AMD EPYC).", "LAK Fermi sheets at 295 K, with their orbits in a magnetic field, in our DFT code (13 atoms): 59 s on 16 vCPUs (Intel Xeon).", "HSE06 Fermi sheets at 295 K, with their orbits in a magnetic field, in our DFT code, in which at least one calculation stopped for want of memory: 91 s on 16 vCPUs (Intel Xeon).", "HSE06 Fermi sheets at 295 K, with their orbits in a magnetic field, in our DFT code (13 atoms): 36 s on 16 vCPUs (AMD EPYC).", "r²SCAN with spin–orbit coupling Fermi sheets at 295 K, with their orbits in a magnetic field, in our DFT code, in which at least one calculation stopped for want of memory: 364 s on 16 vCPUs (Intel Xeon).", "r²SCAN with spin–orbit coupling Fermi sheets at 295 K, with their orbits in a magnetic field, in our DFT code (13 atoms): 98 s on 16 vCPUs (Intel Xeon).", "r²SCAN Fermi sheets at 295 K, for the sum over their triangles, in our DFT code (13 atoms): 53 s on 16 vCPUs (Intel Xeon).", "PBEsol Fermi sheets at 295 K, for the sum over their triangles, in our DFT code (13 atoms): 19 s on 16 vCPUs (AMD EPYC).", "LAK Fermi sheets at 295 K, for the sum over their triangles, in our DFT code (13 atoms): 44 s on 16 vCPUs (Intel Xeon).", "HSE06 Fermi sheets at 295 K, for the sum over their triangles, in our DFT code (13 atoms): 27 s on 16 vCPUs (AMD EPYC).", "r²SCAN with spin–orbit coupling Fermi sheets at 295 K, for the sum over their triangles, in our DFT code, 2 runs (13 atoms): 102 to 286 s each on 16 vCPUs (AMD EPYC, Intel Xeon)."]}